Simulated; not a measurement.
{"formula": "TaV2O6", "space_group": "P4_2/mnm", "property": "surface energy and work function", "of": {"face": "(0 0 1)", "termination": "VO2, with TaO2 at 1.50 Å beneath it as cut"}, "method": {"name": "r²SCAN on a slab", "program": "dft", "known_error": "In our r²SCAN tests on four faces of Fe and Ni, work functions were 0.25 to 1.0 eV too low, and Fe's mean surface energy matched measurement; other magnets' are untested."}, "notes": ["The slab was started in the crystal's magnetic order, and no other was tried at the face.", "The surface stress is rough: in our test on one face of a metal, it went from 0.8 to 1.9 N/m with the mesh and the thickness.", "The moments are sizes, for each element's outermost atoms, however deep those lie. Each is within a sphere whose radius is about 0.4 of its atom's shortest bond, so a change in that bond at the face changes the value by that alone.", "The cut breaks 19.0 V–O (1.99 Å) bonds per nm², for the two new faces together.", "The slab's atoms weren't shaken in DFT, so any distortion that orders the orbitals at the face may have been missed. In our tests with a U on six faces whose ions have a choice of orbitals, shaking lowered two surface energies, by 12 and 23%.", "The slab is bare and stoichiometric. A learned potential (PET-OMat) chose its cut and starting positions, from which r²SCAN relaxed it, with its middle held. A reconstruction may have been missed, and no other thickness was tried.", "The values leave out spin–orbit coupling.", "The remaining notes are on the crystal's structure and ground state.", "Without a U, r²SCAN can turn an insulating oxide or halide with moments into a metal.", "r²SCAN can give a metal moments that are too large, or that the real one lacks, and can choose the wrong order."], "caution": "Some of these results are doubtful; see the notes after them.", "values": {"surface_energy_J_per_m2": 1.4, "work_function_eV": 4.27, "tensile_surface_stress_averaged_over_directions_N_per_m": 0.1, "outer_atoms_move_out_from_slab_middle_A": {"O": -0.01, "V": -0.27}, "moment_within_spheres_of_topmost_atoms_μB": {"V": 0.97}, "their_moment_within_spheres_in_the_crystal_μB": {"V": 1.2}}, "structure": {"cell": {"a": 4.591, "c": 8.991}, "sites": [["Ta", "2a", 0, 0, 0], ["V", "4e", 0, 0, 0.333], ["O", "4f", 0.3055, 0.3055, 0], ["O", "8j", 0.298, 0.298, 0.3335]], "relaxed_in": "r²SCAN", "starting_structure": "a calculated one from the Alexandria database", "slab": {"atoms": 36, "thickness_A": 18.0, "surface_cell": {"a": 4.59, "b": 4.59, "gamma": 90.0}}}, "ground_state": {"method": "r²SCAN", "program": "dft", "energy_above_hull_meV_per_atom": 8, "magnetic_order": "ferromagnetic"}, "notes_on_the_results": {"notes": ["Relaxed in a learned potential, the crystal itself gains a little by distorting, which may have lowered this surface energy by up to 0.09 J/m².", "In r²SCAN+U (U = 1 eV on V) the crystal has a gap of 0.38 eV. Here it's relaxed and cut without the U, which our slabs keep only for closed shells, or for magnets with a clear gap. The slab's d or f electrons may still have settled in other orbitals than the crystal's, which isn't checked directly."]}, "run_times": {"this_property": ["The learned potential PET-OMat, first guess at the structure, which DFT may not use (18 atoms): 12 s on 4 vCPUs (AMD EPYC).", "The learned potential PET-OMat, screening and relaxations of candidate slabs, 4 runs: from 49 s (at most 96 atoms, 1 face) to 3.7 min (at most 168 atoms, 2 faces) on 16 vCPUs, summing to 9.6 min.", "r²SCAN relaxation in a fixed cell, 3 runs (spin-polarised, cell with vacuum): from 63 s (36 atoms, 64 k-points, 9 steps) to 3.2 min (72 atoms, 30 k-points, 9 steps) on 16 vCPUs (AMD EPYC), summing to 6.7 min.", "r²SCAN single point, 6 runs (spin-polarised): from 28 s (18 atoms, 1,152 k-points) to 2.8 min (54 atoms, 84 k-points, cell with vacuum) on 16 vCPUs (AMD EPYC), summing to 8.2 min.", "Together these used 6.6 vCPU-hours.", "These runs were for 3 cuts of its faces together."]}}